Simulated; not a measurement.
{"formula": "CdPd3O4", "space_group": "Pm-3n", "property": "phonon-limited electrical resistivity", "method": {"name": "An attempt at harmonic phonons and their coupling to the electrons by linear response in r²SCAN, without spin–orbit coupling", "program": "dft", "known_error": "In our tests, several metals that have been made had an imaginary phonon in PBEsol, and of the 48 that didn't, three had one in r²SCAN."}, "caution": "The crystal's structure or ground state is in some doubt; see the notes after the results.", "structure": {"cell": {"a": 5.758}, "sites": [["Cd", "2a", 0, 0, 0], ["Pd", "6c", 0.25, 0, 0.5], ["O", "8e", 0.25, 0.25, 0.25]], "relaxed_in": "r²SCAN", "starting_structure": "a measured one from the Crystallography Open Database"}, "values": {"resistivity_300K_microohm_cm": null}, "ground_state": {"method": "r²SCAN", "program": "dft", "energy_above_hull_meV_per_atom": 0, "magnetic_order": "none"}, "notes_on_the_results": {"notes": ["No value is given. In r²SCAN it has an imaginary harmonic phonon, of 13.6i meV at Γ. The crystal may distort, or be held by its atoms' own motion, or the functional may be wrong. In that phonon, O has 100% of the atoms' mean square displacement. Of the mean square motion between O and its nearest neighbours (Pd), nearly all is across the bonds. The run stops at the first phonon past about 2.5i meV, so any that it hadn't reached may be more strongly imaginary.", "The remaining notes are on the crystal's structure and ground state.", "The ground state's bands, in r²SCAN, touch or overlap only slightly, and that functional can close a real gap."]}, "run_times": {"this_property": ["r²SCAN single point, 2 runs (16 atoms): 3 s (54 k-points) and 19 s (500 k-points) on 4 vCPUs.", "r²SCAN relaxation (16 atoms, 256 k-points, 2 steps): 6 s on 16 vCPUs (AMD EPYC).", "r²SCAN DFPT electron–phonon coupling with its ground state, Boltzmann resistivity and Eliashberg equations, stopped early after an imaginary phonon (16 atoms, 6×6×6 k-mesh, 2×2×2 q-mesh): 2.9 min on 60 vCPUs (AMD EPYC).", "Together these used 2.9 vCPU-hours."]}}